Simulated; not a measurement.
{"formula": "Ca2AlVO6", "space_group": "C2/m", "property": "refractive index and optical absorption", "method": {"name": "r²SCAN by independent particles, moved to HSE06's gap, without excitons, local fields, phonons or spin–orbit coupling", "program": "dft", "known_error": "In our tests on 54 crystals with direct gaps over 1.2 eV, it missed the refractive index measured below the gap by 3% on average, while Abbe numbers were about a quarter too high, and absorption near the edge was often only half the measured."}, "notes": ["The onsets share the error of HSE06's gap. In our tests on 25 oxides of early transition metals to which it gave 2 to 4 eV, HSE06 missed the measured gap, mostly an edge of absorption, by 0.4 eV on average, and was usually too wide.", "Coordinates of k are in the reciprocal axes of the conventional cell.", "The remaining notes are on the crystal's structure and ground state.", "The gap in r²SCAN is typically 20 to 30% too narrow, by our tests."], "values": {"refractive_index_at_long_wavelengths": 2.34, "electronic_permittivity": 5.47, "refractive_index_at_589_nm": 2.52, "refractive_index_at_589_nm_by_polarisation": {"at 3° from c": 2.52, "along b": 2.53, "nearly perpendicular to the bc plane": 2.53}, "birefringence_at_long_wavelengths": 0.009, "birefringence_at_589_nm": 0.017, "abbe_number": 8.1, "onset_of_direct_absorption_at_1_per_μm_eV": 3.03, "onset_above_band_gap_eV": 0.23, "onset_of_direct_absorption_at_10_per_μm_eV": 3.36, "direct_absorption_at_589_nm_per_μm": 0, "efficiency_of_an_ideal_solar_cell_0.5_μm_thick_by_direct_absorption_percent": 4.5}, "structure": {"cell": {"a": 9.081, "b": 5.256, "c": 5.283, "beta": 125.52}, "sites": [["Ca", "4i", 0.2503, 0, 0.7447], ["Al", "2a", 0, 0, 0], ["V", "2d", 0, 0.5, 0.5], ["O", "4i", 0.2517, 0, 0.1882], ["O", "8j", 0.0335, 0.2509, 0.2851]], "relaxed_in": "r²SCAN", "starting_structure": "a calculated one from the Alexandria database"}, "ground_state": {"method": "r²SCAN", "program": "dft", "energy_above_hull_meV_per_atom": 49, "magnetic_order": "none"}, "notes_on_the_results": {"notes": ["Every transition is moved up by 1.07 eV, which makes the least direct gap 2.81 eV, as in HSE06. That is also its band gap, to within 0.02 eV.", "The transition across r²SCAN's least direct gap, at the zone-boundary point k = (1, 0, 0), is forbidden or nearly so: its Kane energy 2|p|²/m is under 0.01 eV. No transition at that point up to 3.0 eV higher has a mean Kane energy of 1 eV.", "Some polarisation reaches 1 per μm at 2.98 eV, and at 3.07 eV all of them do, a spread of 0.09 eV. The first polarisation lies along b and the last at 50° from a, 90° apart.", "Up to 10 eV, the mean ε₂, smoothed, has peaks of 13 at 3.8 eV and 4.7 at 7.1 eV.", "Sunlight (AM1.5G) offers 3.1 mA/cm² above the band gap of 2.80 eV, of which a film 500 nm thick on a mirror, with no reflection at its front, absorbs 2.0. With only the radiative loss of a perfect absorber with that gap, a film's efficiency would be 4.5%."]}, "run_times": {"this_property": ["HSE06 single point with band energies (10 atoms, 105 k-points, bands at 6 k-points): 21 s on 16 vCPUs (AMD EPYC).", "r²SCAN single point with independent-particle optics, 2 runs (10 atoms, 162 k-points): 10 s (1 k-point for the optics, 29 empty bands) and 6.7 min (41 empty bands) on 4 vCPUs (AMD EPYC).", "Together these used 33 vCPU-minutes."]}}